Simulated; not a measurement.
{"formula": "C15H18Br3ClO3", "space_group": "C2", "property": "orbital make-up of the electronic states", "method": {"name": "r²SCAN+rVV10, with Löwdin's projections of the states", "program": "our DFT code", "known_error": "In our tests on 61 crystals, our DFT code and VASP agreed within 0.05 eV on a centre and 1 point on a share nine times in ten, but another choice of orbitals often changes a share by 10 to 60% of itself, and typically moves a centre by 0.1 eV, or by 0.3 for an early metal's d and 0.7 for a metal's p."}, "notes": ["Our DFT code projects the states on free atoms' orbitals, made orthogonal by Löwdin's method, and our own script averages over energy, so counts and shares are approximate.", "A shell's centre is the mean energy of the middle 80% of its filled states, over all its element's atoms, and its marks are the means around their 10% and 90% points. Its count includes its share of the bonds, so a formally empty shell has one too.", "What a shell has below the lowest energy that is counted, as in the 2s bands of N, O and F, is left out, so its count can be short.", "Energies are from the valence-band top, and states are counted down to −12 eV. A shell may have gaps between its marks, so its centre is a mean and needn't be a level. Weight in a distant band can pull a mark far out, and the centre too.", "The shares of the highest filled and the lowest empty state are means over any states that are degenerate with them. Those within 0.3 eV can differ, since a flatter band nearby can outweigh that state.", "The rest of the states lies in shells that aren't named, such as most elements' outer s, or in no orbital, as between the atoms.", "These states are calculated without spin–orbit coupling, which would split Br 4p.", "The remaining notes are on the crystal's structure and ground state.", "In a crystal of molecules, the gap in r²SCAN+rVV10 was typically 35 to 45% narrower than by G₀W₀ in our tests."], "structure": {"cell": {"a": 17.321, "b": 5.576, "c": 19.301, "beta": 112.14}, "sites": [["C", "4c", 0.0241, 0.0225, 0.3254], ["C", "4c", 0.0462, 0.0384, 0.2556], ["C", "4c", 0.0558, 0.7877, 0.2273], ["C", "4c", 0.0754, 0.5784, 0.1149], ["C", "4c", 0.1014, 0.7754, 0.1732], ["C", "4c", 0.101, 0.1143, 0.3891], ["C", "4c", 0.1673, 0.1524, 0.355], ["C", "4c", 0.1847, 0.3902, 0.6998], ["C", "4c", 0.1991, 0.7749, 0.6359], ["C", "4c", 0.2017, 0.5, 0.6344], ["C", "4c", 0.2212, 0.1781, 0.0486], ["C", "4c", 0.2292, 0.3562, 0.3848], ["C", "4c", 0.2297, 0.3749, 0.8412], ["C", "4c", 0.2446, 0.9154, 0.2246], ["C", "4c", 0.2472, 0.022, 0.1021], ["H", "4c", -0.0002, 0.1377, 0.21], ["H", "4c", 0.0119, 0.6043, 0.0748], ["H", "4c", 0.0108, 0.8383, 0.3362], ["H", "4c", 0.0307, 0.1289, 0.6808], ["H", "4c", 0.0796, 0.4039, 0.1419], ["H", "4c", 0.087, 0.6651, 0.2733], ["H", "4c", 0.0969, 0.9497, 0.1454], ["H", "4c", 0.1176, 0.5791, 0.0849], ["H", "4c", 0.1235, 0.9974, 0.4377], ["H", "4c", 0.1284, 0.4782, 0.7005], ["H", "4c", 0.155, 0.4328, 0.5824], ["H", "4c", 0.1698, 0.2001, 0.6898], ["H", "4c", 0.1956, 0.2108, 0.8415], ["H", "4c", 0.2047, 0.5309, 0.3621], ["H", "4c", 0.2056, 0.8412, 0.691], ["H", "4c", 0.2153, 0.0923, 0.2188], ["H", "4c", 0.2444, 0.8313, 0.959], ["H", "4c", 0.2482, 0.3605, 0.4456], ["O", "4c", 0.1208, 0.1814, 0.2774], ["O", "4c", 0.1861, 0.7339, 0.2225], ["O", "4c", 0.2178, 0.9425, 0.3683], ["Br", "4c", 0.0593, 0.6603, 0.8145], ["Br", "4c", 0.0744, 0.4171, 0.4287], ["Br", "4c", 0.1124, 0.1504, 0.9713], ["Cl", "4c", 0.1, 0.8885, 0.5728]], "relaxed_in": "r²SCAN+rVV10", "starting_structure": "a measured one from the Crystallography Open Database"}, "values": {"filled_shells": {"C 2p": {"electrons_per_atom": 2.7, "centre_eV": -4.86, "lower_mark_eV": -8.8, "upper_mark_eV": -1.6}, "H 1s": {"electrons_per_atom": 0.7, "centre_eV": -5.17, "lower_mark_eV": -9.8, "upper_mark_eV": -2.1}, "O 2p": {"electrons_per_atom": 4.5, "centre_eV": -3.53, "lower_mark_eV": -8.6, "upper_mark_eV": -0.5}, "Br 4p": {"electrons_per_atom": 5.1, "centre_eV": -1.78, "lower_mark_eV": -4.8, "upper_mark_eV": -0.6}, "Cl 3p": {"electrons_per_atom": 5.1, "centre_eV": -2.53, "lower_mark_eV": -5.8, "upper_mark_eV": -1.3}}, "shares_within_0.3_eV_of_the_valence_band_top_percent": {"C 2p": 37, "O 2p": 33, "Br 4p": 24, "H 1s": 4, "the rest": 2}, "shares_within_0.3_eV_of_the_conduction_band_bottom_percent": {"C 2p": 58, "Br 4p": 25, "O 2p": 2, "H 1s": 2, "the rest": 14}, "shares_of_the_highest_filled_state_percent": {"C 2p": 38, "O 2p": 32, "Br 4p": 24, "H 1s": 3, "the rest": 2}, "shares_of_the_lowest_empty_state_percent": {"C 2p": 56, "Br 4p": 25, "O 2p": 2, "H 1s": 2, "the rest": 16}}, "ground_state": {"method": "r²SCAN+rVV10", "program": "our DFT code", "energy_above_hull_meV_per_atom": 248, "magnetic_order": "none"}, "run_times": {"this_property": ["Our DFT code, r²SCAN+rVV10 single point with density of states (80 atoms, 5×5×5 k-mesh, 11×11×11 k-mesh for the density of states): 33 min on 16 vCPUs (Intel Xeon)."]}}